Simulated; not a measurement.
{"formula": "Na(C2H5O2N)(NO3)", "space_group": "Cc", "property": "phonon spectrum", "method": {"name": "harmonic phonons by finite displacements in r²SCAN", "program": "The DFT code for the forces and phonopy 4.13 for the interpolation, with our own scripts for the force constants and sums", "known_error": "In our tests of r²SCAN on insulators without moments, the highest optical frequency at Γ, without any longitudinal shift, was typically 1.3% from the measured one (91 crystals) and the entropy at 298 K 1.2% (62), with nine in ten within about 6 and 4%, but one soft polar mode was 30% too low."}, "notes": ["The force constants are from frozen waves at 6 distinct wavevectors, on a superlattice that is at least 10 Å across.", "The LO–TO splitting is from Born charges and ε∞ found by perturbation theory with r²SCAN.", "The optical frequencies at Γ are without the shift of the longitudinal modes.", "The sums over the modes are given whether or not the crystal survives to each temperature, and leave out anharmonicity and thermal expansion.", "An instability between the calculated wavevectors could be missed, as could a weak one to a uniform strain.", "The Debye temperature is that of a Debye spectrum with the same mean frequency, and can lie far from the usual one, which rests on the sound waves.", "Wavevectors q are in the reciprocal axes of the conventional cell.", "The remaining notes are on the crystal's structure and ground state.", "The gap in r²SCAN is typically 20 to 30% too narrow, by our tests."], "caution": "Some of these results are doubtful; see the notes after them.", "structure": {"cell": {"a": 14.257, "b": 5.23, "c": 9.041, "beta": 119.05}, "sites": [["Na", "4a", 0, 0.2454, 0], ["C", "4a", 0.2216, 0.3073, 0.7894], ["C", "4a", 0.2416, 0.4084, 0.2853], ["O", "4a", 0.0083, 0.0333, 0.277], ["O", "4a", 0.1835, 0.2959, 0.1479], ["O", "4a", 0.3158, 0.3088, 0.4169], ["O", "4a", 0.4831, 0.2378, 0.9551], ["O", "4a", 0.4901, 0.0542, 0.7456], ["N", "4a", 0.2855, 0.1978, 0.9607], ["N", "4a", 0.4938, 0.2529, 0.8253], ["H", "4a", 0.1369, 0.271, 0.7438], ["H", "4a", 0.2436, 0.2099, 0.7039], ["H", "4a", 0.2473, 0.2233, 0.0324], ["H", "4a", 0.2989, 0.0034, 0.9513], ["H", "4a", 0.3584, 0.2875, 1.0208]], "relaxed_in": "r²SCAN", "starting_structure": "a measured one from the Crystallography Open Database"}, "values": {"has_imaginary_modes": null, "highest_frequency_cm-1": 3428, "optical_frequencies_at_gamma_cm-1": [18, 51, 58, 65, 66, 70, 71, 82, 90, 103, 107, 114, 115, 116, 126, 126, 135, 137, 139, 151, 162, 168, 186, 190, 194, 237, 240, 268, 290, 340, 341, 447, 448, 507, 510, 575, 584, 685, 688, 725, 727, 727, 729, 830, 830, 900, 905, 938, 945, 1049, 1054, 1078, 1080, 1135, 1141, 1166, 1173, 1333, 1341, 1350, 1356, 1385, 1394, 1396, 1406, 1417, 1425, 1466, 1472, 1548, 1554, 1600, 1638, 1659, 1662, 1670, 1676, 2952, 2957, 3066, 3078, 3092, 3109, 3150, 3150, 3422, 3423], "highest_longitudinal_frequency_at_gamma_cm-1": 3428, "frequencies_at_zone_boundary_cm-1": {"q = (1, 0, 0)": [11, 27, 42, 51, 54, 54, 59, 65, 73, 82, 86, 96, 100, 106, 118, 120, 121, 125, 127, 137, 140, 146, 149, 160, 165, 172, 177, 184, 243, 262, 280, 295, 340, 341, 448, 448, 507, 510, 575, 584, 686, 688, 725, 727, 727, 729, 829, 831, 900, 905, 942, 947, 1049, 1053, 1078, 1080, 1137, 1142, 1166, 1173, 1331, 1342, 1347, 1356, 1385, 1396, 1398, 1414, 1415, 1434, 1468, 1470, 1552, 1556, 1621, 1627, 1660, 1662, 1672, 1674, 2952, 2957, 3067, 3078, 3093, 3112, 3150, 3150, 3422, 3428], "q = (0, 0, 1/2)": [26, 26, 40, 40, 52, 52, 70, 70, 80, 80, 93, 93, 101, 101, 112, 112, 114, 114, 126, 126, 142, 142, 158, 158, 185, 185, 197, 197, 245, 245, 281, 281, 341, 341, 448, 448, 511, 511, 579, 579, 687, 687, 726, 726, 728, 728, 830, 830, 902, 902, 943, 943, 1052, 1052, 1079, 1079, 1138, 1138, 1170, 1170, 1335, 1335, 1352, 1352, 1396, 1396, 1411, 1411, 1418, 1418, 1470, 1470, 1558, 1558, 1639, 1639, 1663, 1663, 1675, 1675, 2955, 2955, 3076, 3076, 3106, 3106, 3150, 3150, 3423, 3423], "q = (1, 0, 1/2)": [32, 32, 43, 43, 48, 48, 65, 65, 78, 78, 89, 89, 104, 104, 114, 114, 127, 127, 131, 131, 139, 139, 157, 157, 169, 169, 186, 186, 247, 247, 295, 295, 341, 341, 449, 449, 510, 510, 579, 579, 686, 686, 726, 726, 728, 728, 830, 830, 902, 902, 945, 945, 1052, 1052, 1079, 1079, 1140, 1140, 1170, 1170, 1340, 1340, 1351, 1351, 1395, 1395, 1405, 1405, 1428, 1428, 1468, 1468, 1551, 1551, 1620, 1620, 1661, 1661, 1673, 1673, 2956, 2956, 3076, 3076, 3108, 3108, 3150, 3150, 3424, 3424], "q = (1/2, 1/2, 0)": [37, 49, 55, 61, 69, 71, 83, 90, 92, 96, 101, 105, 109, 111, 118, 121, 126, 132, 134, 139, 147, 155, 165, 168, 180, 182, 214, 231, 240, 257, 274, 290, 300, 306, 443, 449, 512, 516, 577, 579, 678, 680, 726, 726, 728, 729, 830, 830, 914, 919, 941, 947, 1049, 1051, 1077, 1078, 1137, 1144, 1164, 1172, 1335, 1339, 1351, 1354, 1385, 1388, 1418, 1426, 1432, 1442, 1470, 1472, 1546, 1549, 1615, 1617, 1662, 1662, 1674, 1678, 2970, 3000, 3070, 3076, 3094, 3099, 3149, 3150, 3423, 3424], "q = (1/2, 1/2, 1/2)": [40, 48, 53, 59, 62, 66, 84, 88, 92, 96, 98, 108, 110, 115, 120, 124, 126, 133, 136, 142, 143, 154, 165, 169, 177, 185, 214, 222, 250, 255, 280, 282, 302, 307, 445, 446, 514, 514, 578, 578, 679, 679, 725, 725, 729, 729, 829, 830, 916, 917, 943, 945, 1050, 1050, 1078, 1078, 1139, 1142, 1168, 1168, 1335, 1338, 1350, 1352, 1385, 1387, 1418, 1423, 1429, 1449, 1469, 1472, 1546, 1548, 1615, 1621, 1661, 1664, 1676, 1676, 2982, 2983, 3074, 3074, 3097, 3099, 3150, 3150, 3423, 3424]}, "dispersion_cm-1": {"(ζ, 0, 0)": {"ζ = 0": [0, 0, 0, 18, 52, 58, 65, 68, 70, 71, 82, 92, 103, 107, 115, 116, 119, 126, 128, 135, 137, 143, 154, 162, 168, 186, 190, 198, 237, 243, 290, 297, 340, 341, 448, 448, 507, 510, 575, 584, 686, 688, 725, 727, 727, 729, 830, 831, 900, 905, 938, 946, 1049, 1054, 1078, 1080, 1136, 1141, 1166, 1173, 1334, 1341, 1350, 1356, 1385, 1395, 1396, 1406, 1418, 1425, 1466, 1472, 1554, 1555, 1620, 1638, 1659, 1663, 1671, 1676, 2952, 2957, 3067, 3078, 3093, 3109, 3150, 3150, 3422, 3428], "ζ = 1/2*": [15, 15, 28, 45, 49, 54, 62, 63, 72, 82, 84, 97, 99, 106, 114, 116, 122, 128, 129, 134, 139, 143, 156, 160, 167, 175, 187, 190, 240, 251, 290, 292, 340, 341, 448, 448, 507, 510, 575, 583, 686, 688, 725, 727, 727, 729, 830, 831, 900, 905, 940, 946, 1049, 1054, 1078, 1080, 1136, 1141, 1166, 1173, 1332, 1341, 1348, 1356, 1385, 1397, 1397, 1410, 1417, 1428, 1468, 1470, 1553, 1556, 1621, 1633, 1660, 1662, 1671, 1675, 2952, 2957, 3067, 3078, 3093, 3111, 3150, 3150, 3422, 3428], "ζ = 1": [11, 27, 42, 51, 54, 54, 59, 65, 73, 82, 86, 96, 100, 106, 118, 120, 121, 125, 127, 137, 140, 146, 149, 160, 165, 172, 177, 184, 243, 262, 280, 295, 340, 341, 448, 448, 507, 510, 575, 584, 686, 688, 725, 727, 727, 729, 829, 831, 900, 905, 942, 947, 1049, 1053, 1078, 1080, 1137, 1142, 1166, 1173, 1331, 1342, 1347, 1356, 1385, 1396, 1398, 1414, 1415, 1434, 1468, 1470, 1552, 1556, 1621, 1627, 1660, 1662, 1672, 1674, 2952, 2957, 3067, 3078, 3093, 3112, 3150, 3150, 3422, 3428]}, "(0, ζ, 0)": {"ζ = 0": [0, 0, 0, 18, 51, 61, 65, 66, 71, 71, 82, 90, 104, 113, 114, 116, 117, 126, 134, 136, 139, 141, 151, 168, 168, 188, 193, 194, 237, 240, 268, 290, 340, 369, 447, 448, 510, 516, 575, 584, 685, 690, 725, 727, 727, 729, 830, 830, 902, 905, 939, 945, 1049, 1055, 1078, 1080, 1135, 1142, 1169, 1173, 1333, 1341, 1350, 1357, 1385, 1394, 1405, 1417, 1419, 1457, 1466, 1477, 1548, 1555, 1600, 1638, 1660, 1662, 1670, 1677, 2952, 2999, 3066, 3078, 3092, 3112, 3150, 3150, 3423, 3424], "ζ = 1/2*": [36, 53, 56, 60, 66, 74, 83, 89, 94, 95, 98, 104, 110, 111, 116, 122, 127, 132, 134, 139, 147, 158, 162, 170, 177, 182, 213, 232, 240, 257, 275, 290, 299, 306, 443, 449, 512, 516, 577, 579, 678, 681, 726, 726, 728, 729, 829, 830, 914, 919, 941, 947, 1049, 1051, 1077, 1078, 1137, 1144, 1164, 1172, 1334, 1339, 1351, 1354, 1384, 1388, 1420, 1424, 1428, 1446, 1470, 1473, 1546, 1549, 1612, 1620, 1661, 1663, 1674, 1678, 2970, 3000, 3070, 3076, 3094, 3099, 3149, 3150, 3423, 3424], "ζ = 1": [11, 27, 42, 51, 54, 54, 59, 65, 73, 82, 86, 96, 100, 106, 118, 120, 121, 125, 127, 137, 140, 146, 149, 160, 165, 172, 177, 184, 243, 262, 280, 295, 340, 341, 448, 448, 507, 510, 575, 584, 686, 688, 725, 727, 727, 729, 829, 831, 900, 905, 942, 947, 1049, 1053, 1078, 1080, 1137, 1142, 1166, 1173, 1331, 1342, 1347, 1356, 1385, 1396, 1398, 1414, 1415, 1434, 1468, 1470, 1552, 1556, 1621, 1627, 1660, 1662, 1672, 1674, 2952, 2957, 3067, 3078, 3093, 3112, 3150, 3150, 3422, 3428]}, "(0, 0, ζ)": {"ζ = 0": [0, 0, 0, 18, 51, 58, 65, 70, 71, 72, 84, 97, 103, 107, 115, 115, 116, 126, 129, 135, 137, 144, 156, 162, 186, 186, 190, 195, 237, 252, 274, 290, 341, 341, 447, 448, 507, 514, 575, 584, 686, 688, 725, 727, 727, 729, 830, 830, 900, 905, 938, 947, 1050, 1054, 1078, 1080, 1135, 1141, 1166, 1174, 1333, 1341, 1350, 1356, 1394, 1396, 1406, 1408, 1420, 1425, 1467, 1472, 1554, 1561, 1638, 1640, 1659, 1667, 1674, 1676, 2954, 2957, 3073, 3078, 3104, 3109, 3150, 3150, 3422, 3424], "ζ = 1/4*": [20, 20, 23, 37, 53, 56, 62, 68, 73, 77, 87, 97, 102, 104, 111, 115, 116, 122, 128, 130, 137, 144, 157, 160, 184, 187, 193, 197, 239, 250, 276, 287, 341, 341, 447, 448, 508, 513, 576, 582, 686, 688, 725, 727, 727, 728, 830, 830, 901, 904, 940, 946, 1050, 1053, 1078, 1079, 1136, 1140, 1167, 1173, 1333, 1339, 1350, 1355, 1394, 1396, 1407, 1410, 1418, 1423, 1468, 1471, 1555, 1560, 1639, 1640, 1660, 1666, 1674, 1676, 2954, 2957, 3074, 3077, 3104, 3108, 3150, 3150, 3422, 3423], "ζ = 1/2": [26, 26, 40, 40, 52, 52, 70, 70, 80, 80, 93, 93, 101, 101, 112, 112, 114, 114, 126, 126, 142, 142, 158, 158, 185, 185, 197, 197, 245, 245, 281, 281, 341, 341, 448, 448, 511, 511, 579, 579, 687, 687, 726, 726, 728, 728, 830, 830, 902, 902, 943, 943, 1052, 1052, 1079, 1079, 1138, 1138, 1170, 1170, 1335, 1335, 1352, 1352, 1396, 1396, 1411, 1411, 1418, 1418, 1470, 1470, 1558, 1558, 1639, 1639, 1663, 1663, 1675, 1675, 2955, 2955, 3076, 3076, 3106, 3106, 3150, 3150, 3423, 3423]}}, "density_of_states": {"bin_width_cm-1": 200, "percent_of_modes": [30, 8, 7, 7, 7, 9, 7, 9, 7, 0, 0, 0, 0, 0, 2, 7, 0, 2]}, "mean_frequency_cm-1": 975, "mean_frequency_by_element_cm-1": {"Na": 160, "C": 896, "O": 456, "N": 827, "H": 1746}, "debye_temperature_of_the_mean_frequency_K": 1869, "widest_gap_cm-1": 1273, "branch_groups": [{"branches": 30, "range_cm-1": [0, 262], "kinetic_energy_percent": {"O": 54, "Na": 20, "N": 11}}, {"branches": 4, "range_cm-1": [268, 369], "kinetic_energy_percent": {"O": 35, "N": 35, "H": 19}}, {"branches": 2, "range_cm-1": [443, 450], "kinetic_energy_percent": {"H": 93}}, {"branches": 2, "range_cm-1": [507, 517], "kinetic_energy_percent": {"O": 49, "N": 25, "C": 15, "H": 11}}, {"branches": 2, "range_cm-1": [575, 584], "kinetic_energy_percent": {"C": 42, "H": 39, "O": 18}}, {"branches": 2, "range_cm-1": [678, 690], "kinetic_energy_percent": {"O": 48, "C": 38, "H": 13}}, {"branches": 4, "range_cm-1": [725, 729], "kinetic_energy_percent": {"O": 93}}, {"branches": 2, "range_cm-1": [829, 831], "kinetic_energy_percent": {"N": 77, "O": 23}}, {"branches": 2, "range_cm-1": [900, 919], "kinetic_energy_percent": {"O": 45, "C": 37, "H": 14}}, {"branches": 2, "range_cm-1": [938, 951], "kinetic_energy_percent": {"H": 50, "C": 44}}, {"branches": 2, "range_cm-1": [1049, 1055], "kinetic_energy_percent": {"C": 43, "N": 31, "H": 21}}, {"branches": 2, "range_cm-1": [1077, 1080], "kinetic_energy_percent": {"O": 100}}, {"branches": 2, "range_cm-1": [1135, 1144], "kinetic_energy_percent": {"H": 73, "C": 20}}, {"branches": 2, "range_cm-1": [1164, 1174], "kinetic_energy_percent": {"H": 77, "C": 12}}, {"branches": 4, "range_cm-1": [1331, 1357], "kinetic_energy_percent": {"H": 68, "C": 15}}, {"branches": 6, "range_cm-1": [1383, 1457], "kinetic_energy_percent": {"N": 44, "O": 25, "H": 16, "C": 15}}, {"branches": 2, "range_cm-1": [1466, 1477], "kinetic_energy_percent": {"H": 66, "C": 21}}, {"branches": 2, "range_cm-1": [1546, 1561], "kinetic_energy_percent": {"H": 80, "N": 13}}, {"branches": 2, "range_cm-1": [1600, 1642], "kinetic_energy_percent": {"C": 59, "O": 23, "H": 16}}, {"branches": 4, "range_cm-1": [1659, 1679], "kinetic_energy_percent": {"H": 92}}, {"branches": 2, "range_cm-1": [2952, 3002], "kinetic_energy_percent": {"H": 92}}, {"branches": 2, "range_cm-1": [3066, 3079], "kinetic_energy_percent": {"H": 94}}, {"branches": 2, "range_cm-1": [3092, 3117], "kinetic_energy_percent": {"H": 93}}, {"branches": 2, "range_cm-1": [3149, 3151], "kinetic_energy_percent": {"H": 91}}, {"branches": 2, "range_cm-1": [3422, 3428], "kinetic_energy_percent": {"H": 93}}], "zero_point_energy_meV_per_atom": 181.2, "vibrational_free_energy_meV_per_atom": {"50 K": 181, "100 K": 179, "200 K": 169, "298 K": 155, "600 K": 90, "1000 K": -37}, "vibrational_entropy_J_per_K_mol_atoms": {"50 K": 2.4, "100 K": 6.0, "200 K": 11.6, "298 K": 15.8, "600 K": 25.7, "1000 K": 35.1}, "isochoric_heat_capacity_J_per_K_mol_atoms": {"50 K": 3.8, "100 K": 6.7, "200 K": 9.5, "298 K": 11.6, "600 K": 16.7, "1000 K": 20.2}, "isochoric_specific_heat_at_298_K_J_per_g_K": 1.09, "mean_on_site_force_constant_N_per_m": {"Na": 42, "C": 861, "O": 387, "N": 955, "H": 244}, "rms_displacement_along_one_axis_at_298_K_Å": null, "rms_displacement_along_one_axis_at_0_K_Å": null, "rms_displacement_by_axis_at_298_K_Å": null}, "ground_state": {"method": "r²SCAN", "program": "dft", "energy_above_hull_meV_per_atom": 343, "magnetic_order": "none"}, "notes_on_the_results": {"notes": ["No mode is imaginary at the wavevectors that were calculated. Between them the interpolation dips to 15i cm⁻¹ in a few modes, which is probably its own error. Calculated directly at q = (3/8, 1/8, −1/8), where it gave 13i, the lowest mode is 22 cm⁻¹. The interpolation dips at q = (7/8, 1/8, 0) too, where there is no direct result.", "The mode of 11 cm⁻¹ at the zone-boundary point q = (1, 0, 0) is within the calculation's noise of zero, and so might be imaginary.", "The zone's boundary is listed only where a wave doubles the cell. The softest mode there has 88% of its kinetic energy on O. O moves furthest.", "The displacements are unsettled and may be far off, and the sums at 50 to 200 K are less sure than the rest, since they rest on the longest waves, which the interpolation makes too soft.", "The dispersion's lines are in the reciprocal axes of the conventional cell, and run from Γ up to the wave that doubles the primitive cell. A point with * is interpolated, which is least sure for the lowest branches, and can make a real mode imaginary. At ζ = 0 the longitudinal modes have their shift for that direction. Here the interpolation may well make the lowest modes too soft."]}, "run_times": {"this_property": ["r²SCAN single point (30 atoms, 48 k-points): 25 s on 4 vCPUs (AMD EPYC).", "r²SCAN single point, 497 runs: from 4 s (30 atoms, 48 k-points) to 86 s (240 atoms, 9 k-points) on 16 vCPUs (AMD EPYC), summing to 3.2 h.", "r²SCAN DFPT permittivity and Born charges with their ground state (30 atoms, 36 k-points, further k-points of its own for the field's response): 13 s on 16 vCPUs (AMD EPYC).", "phonopy, phonon spectrum and thermal properties from given force constants (30 atoms): 17 s on 4 vCPUs (AMD EPYC).", "phonopy, phonon density of states from given force constants (30 atoms): 8 s on 4 vCPUs (AMD EPYC).", "phonopy, phonon dispersion from given force constants (30 atoms): 2 s on 4 vCPUs (AMD EPYC).", "Together these used 51 vCPU-hours."]}}